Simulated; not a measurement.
{"title": "Co-reactant's ligand exchange, on α-cristobalite SiO₂(101) with 4.9 single silanols per nm²: first Hf(NEtMe)₄ binds at O–H and loses NEtMe as HNEtMe; and in this step H₂ replaces the grafted group's NEtMe with H, releasing HNEtMe", "sort": "co-reactant's ligand exchange", "process": "Steps of this sort occur in a co-reactant's half-cycle of atomic layer deposition. These molecules and this surface are one of many combinations that were calculated for comparison, and need not be a working process.", "equation": "O–Hf(NEtMe)₃* + H₂ → O–HfH(NEtMe)₂* + HNEtMe", "notation": "A star marks what is bound to the surface. The atoms before a grafted atom count the surface's hydrogens that its ligands have taken, and it may be bonded to more. NEtMe is ethylmethylamido.", "surface": "α-cristobalite SiO₂(101) with 4.9 single silanols per nm², carrying the product of O–H* + Hf(NEtMe)₄ → O–Hf(NEtMe)₃* + HNEtMe. Its Hf atom is bonded to one O and one OH of the face's own", "molecules": ["Hf(NEtMe)₄, tetrakis(ethylmethylamido)hafnium (TEMAH)", "H₂, hydrogen", "HNEtMe, ethylmethylamine"], "series": [{"series": "on α-cristobalite SiO₂(101) with 4.9 single silanols per nm²: first M(NEtMe)₄ binds at O–H and loses NEtMe as HNEtMe; and in this step H₂ replaces the grafted group's NEtMe with H, releasing HNEtMe", "what_changes": "the central atom M", "here": "Hf"}, {"series": "on α-cristobalite SiO₂(101) with 4.9 single silanols per nm²: first HfL₄ binds at O–H and loses L as HL; and in this step H₂ replaces the grafted group's L with H, releasing HL", "what_changes": "the ligand L", "here": "NEtMe"}, {"series": "on α-cristobalite SiO₂(101) with 4.9 single silanols per nm²: first Hf(NEtMe)₄ binds at O–H and loses NEtMe as HNEtMe; and in this step HY replaces the grafted group's NEtMe with Y, releasing HNEtMe", "what_changes": "the molecule HY", "here": "H₂"}], "method": {"slab": "The slab was cut from the bulk crystal, with two sheets of tetrahedra. Its lowest layers are held at the bulk's places, and their cut bonds are capped with H. Its top was annealed with the learned potential PET-MAD-S 1.6, and r²SCAN+rVV10 then chose among several forms. The cell has r²SCAN+rVV10's own lattice constants. For this record DFT relaxed all but the 40 held atoms of the slab's 148 (HfSi₃₂C₉H₃₉N₃O₆₄), in a periodic cell of 12.86 by 12.86 Å at 99° (1.63 nm²) that is 27.5 Å high.", "dft": "Plane-wave PAW DFT in our DFT code, with a cutoff of 540 eV (around which the plane waves fade out), the Γ point alone, Gaussian smearing of 0.01 eV and a dipole correction. Each gas is one molecule in a box, at the same cutoff. Structures were converged on r²SCAN+rVV10's own forces, to 0.03 eV/Å unless a doubt says otherwise, by our optimiser, in which a learned potential only chooses the next point. Each energy is then a single point with a search for lower electronic states, magnetic ones included. The values in HSE06-D3(BJ), rev-vdW-DF2, RPBE and ωB97M-V are such single points on r²SCAN+rVV10's structures, and not those methods' own minima or saddles. RPBE has no dispersion term, so can put a state that dispersion binds, as it does a large adsorbed molecule, far too high.", "search": "Paths were searched with the potential PET-MAD (PET-MAD-S 1.6, learned from r²SCAN without spin), with D3(BJ) added. From 3 choices of reacting atoms it relaxed 210 poses with the bonds half made, tried to climb from 23 of them to saddles, and drove the bonds from 20 other starts, and found 43 paths, repeats included. A second learned potential made 133 further searches for saddles and relaxed 200 poses of the adsorbed gas. The path that is given began as the second potential's proposal. 10 of the lowest paths were then tried in DFT. The record gives one that runs downhill from the gas if there is one, and otherwise the lowest, preferring those without side reactions. Each saddle has a negative curvature in DFT, and was followed down on both sides. A lower path, or another reaction altogether, may exist. Any barrier between the gas and the path's start wasn't searched for in DFT.", "zero_point_terms": "They are harmonic, from the vibrations of 20 atoms at and around the reacting bonds, with all the others held. Each is for r²SCAN+rVV10's own states, and needn't suit a method whose value is between others.", "warnings": "The optimiser's points go through the program's interface for dynamics, which can warn of a trajectory's energy whenever the search jumps to an unrelated structure. A real change of electronic state at a given structure shows against its single point, and is then listed as a doubt."}, "known_errors": ["This sort of step missed our check against measurements. Against 4 measured apparent activation energies, of silanes with silica's OH and of water with Al–CH₃, with zero-point terms added, r²SCAN+rVV10 was off by 0.27 eV on average (31% of their mean size), and too low in 2. On the same structures the error was 0.26 eV (30%) in HSE06-D3(BJ), 0.28 eV (33%) in rev-vdW-DF2, 0.48 eV (56%) in RPBE. Of 5 differences over 0.3 eV between those cases, r²SCAN+rVV10 had the right sign in 3, and was off by 0.45 eV (55%) on average. One reference was measured in supercritical CO₂, and one is our slope through two measured rates. No barrier of a metal precursor, or on a nitride, was checked. As a rough test of energies, one molecule's ligand exchanges in r²SCAN+rVV10 released this share of a whole cycle's measured heat, which includes the film's condensation: 72% for Al₂O₃.", "In 97 random steps of this kind, searched with one potential, a second search with twice the tries found a path more than 0.1 eV lower, or one with no barrier, in 16, where barriers averaged 0.9 eV. Three slower ones hadn't ended, and neither search can find a mechanism that wasn't among its routes.", "On our structures, mostly of non-metals, VASP's single points repeated 133 of r²SCAN+rVV10's barriers to 0.008 eV on average (1% of their mean size), and 159 reaction energies to 0.012 eV (1%). A finer k-mesh moved such values by under 0.01 eV on average (under 1%), and by 0.17 eV at most.", "Energies are electronic ones, extrapolated to no smearing, with no zero-point, thermal or entropy terms and no spin–orbit coupling. They hold for this slab and coverage, and the slab's size wasn't varied for this case."], "reacting_bonds": {"site_and_mechanism": "at the grafted Hf, with the molecule's hydrogen going straight to the NEtMe", "bonds_to_form": ["H150–N115", "Hf112–H149"], "bonds_to_break": ["H149–H150"], "bonds_free_to_break_or_stay": ["Hf112–N115"]}, "outcome": "One saddle was found on the path. The path's largest rise is from the adsorbed complex to the products apart.", "values": [{"quantity": "barrier", "definition": "The energy of the saddle less that of the adsorbed complex. The path itself starts 0.18 eV above the latter, and no barrier between those two was calculated.", "eV": {"r²SCAN+rVV10": 1.03, "HSE06-D3(BJ)": 1.07, "rev-vdW-DF2": 1.1, "RPBE": 1.1, "ωB97M-V": 1.14}, "agreement": "The slab's 4 methods with dispersion span 0.11 eV, or 11% of r²SCAN+rVV10's value.", "zero_point_term_to_add_eV": {"r²SCAN+rVV10": 0.07}}, {"quantity": "saddle's energy from the gas", "definition": "The energy of the saddle less that of the reactants apart. It's negative where the saddle lies below the gas's level.", "eV": {"r²SCAN+rVV10": 0.94, "HSE06-D3(BJ)": 0.96, "rev-vdW-DF2": 1.0, "RPBE": 1.13, "ωB97M-V": 1.04}, "agreement": "The slab's 4 methods with dispersion agree on the sign, and span 0.10 eV, or 11% of r²SCAN+rVV10's value. RPBE, without dispersion, has the same sign as r²SCAN+rVV10.", "zero_point_term_to_add_eV": {"r²SCAN+rVV10": 0.13}}, {"quantity": "reverse barrier", "definition": "The energy of the saddle less that of the path's end.", "eV": {"r²SCAN+rVV10": 0.5, "HSE06-D3(BJ)": 0.72, "rev-vdW-DF2": 0.62, "RPBE": 1.04, "ωB97M-V": 0.58}, "agreement": "The slab's 4 methods with dispersion span 0.22 eV, or 44% of r²SCAN+rVV10's value.", "zero_point_term_to_add_eV": {"r²SCAN+rVV10": -0.11}}, {"quantity": "largest rise", "definition": "Each method's own largest rise from one state to a later one, between the reactants and the products, among the states that it calculated. In r²SCAN+rVV10 it's from the adsorbed complex to the products apart.", "eV": {"r²SCAN+rVV10": 1.19, "HSE06-D3(BJ)": 1.07, "rev-vdW-DF2": 1.15, "RPBE": 1.13, "ωB97M-V": 1.16}, "agreement": "The slab's 4 methods with dispersion span 0.12 eV, or 10% of r²SCAN+rVV10's value.", "zero_point_term_to_add_eV": {"r²SCAN+rVV10": 0.12}}, {"quantity": "adsorption energy", "definition": "The energy of the adsorbed complex less that of the reactants apart. It's negative where the gas binds, before it reacts. Only places near the reacting sites were searched.", "eV": {"r²SCAN+rVV10": -0.08, "HSE06-D3(BJ)": -0.11, "rev-vdW-DF2": -0.1, "RPBE": 0.03, "ωB97M-V": -0.1}, "agreement": "The slab's 4 methods with dispersion agree on the sign, and span 0.03 eV.", "zero_point_term_to_add_eV": {"r²SCAN+rVV10": 0.07}}, {"quantity": "reaction energy", "definition": "The energy of the products apart less that of the reactants apart. It's negative where the step releases energy. The surface after was relaxed from this path's end, and may not be in its lowest form.", "eV": {"r²SCAN+rVV10": 1.11, "HSE06-D3(BJ)": 0.96, "rev-vdW-DF2": 1.05, "RPBE": 0.06, "ωB97M-V": 1.06}, "agreement": "The slab's 4 methods with dispersion agree on the sign, and span 0.15 eV, or 14% of r²SCAN+rVV10's value. RPBE, without dispersion, has the same sign as r²SCAN+rVV10.", "zero_point_term_to_add_eV": {"r²SCAN+rVV10": 0.19}}, {"quantity": "reaction energy to the lowest product found", "definition": "The same equation's energy, to the lowest product of a separate search over sites and conformers, which a learned potential proposed and DFT relaxed. No path to that product was calculated. This case's series take this value. Its route or site, before it relaxed: at the grafted Hf, with the molecule's hydrogen going straight to the NEtMe. In it Hf112 is bonded to H149, O98, N127, N139 and O104; H149 is bonded to Hf112.", "eV": {"r²SCAN+rVV10": 0.96, "HSE06-D3(BJ)": 0.82, "rev-vdW-DF2": 0.92, "RPBE": 0.06, "ωB97M-V": 0.92}, "agreement": "The slab's 4 methods with dispersion agree on the sign, and span 0.14 eV, or 15% of r²SCAN+rVV10's value. RPBE, without dispersion, has the same sign as r²SCAN+rVV10."}, {"quantity": "reaction energy before anything leaves", "definition": "The energy of the path's end less that of the reactants apart.", "eV": {"r²SCAN+rVV10": 0.45, "HSE06-D3(BJ)": 0.24, "rev-vdW-DF2": 0.38, "RPBE": 0.09, "ωB97M-V": 0.46}, "agreement": "The slab's 4 methods with dispersion agree on the sign, and span 0.22 eV, or 49% of r²SCAN+rVV10's value. RPBE, without dispersion, has the same sign as r²SCAN+rVV10.", "zero_point_term_to_add_eV": {"r²SCAN+rVV10": 0.25}}, {"quantity": "desorption energy of what leaves", "definition": "The energy of the products apart less that of the path's end. It includes the surface's relaxation afterwards, and no barrier to it was searched for.", "eV": {"r²SCAN+rVV10": 0.66, "HSE06-D3(BJ)": 0.71, "rev-vdW-DF2": 0.68, "RPBE": -0.03, "ωB97M-V": 0.6}, "agreement": "The slab's 4 methods with dispersion agree on the sign, and span 0.11 eV, or 17% of r²SCAN+rVV10's value.", "zero_point_term_to_add_eV": {"r²SCAN+rVV10": -0.06}}], "rate_constants": {"about": "log₁₀ of rates in s⁻¹ over one saddle at one site, by harmonic transition-state theory. Each takes its method's energies, and r²SCAN+rVV10's quantum vibrations of the atoms that the zero-point terms cover, with those under 50 cm⁻¹ raised to that. The spread is that of the methods with dispersion. It isn't the whole error, since tunnelling, other paths, anharmonic motion and the other atoms' entropy are left out. None is given where a barrier is too low for the theory, or from a molecule that the method binds by under 3kT. They haven't been checked against measurements, and aren't rates of growth or etching.", "tables": [{"of": "From the gas over the saddle. It's for a free site and an ideal gas at 1 Torr, and holds while adsorbed molecules mostly desorb again. None is given where they would mostly fill the site. The products lie above this saddle, so the whole step can be far slower.", "rates": [{"celsius": 100, "log10_per_second": {"r²SCAN+rVV10": -10.0, "HSE06-D3(BJ)": -10.3, "rev-vdW-DF2": -10.8, "RPBE": -12.6, "ωB97M-V": -11.4}, "spread_in_decades": 1.4}, {"celsius": 200, "log10_per_second": {"r²SCAN+rVV10": -7.1, "HSE06-D3(BJ)": -7.3, "rev-vdW-DF2": -7.7, "RPBE": -9.2, "ωB97M-V": -8.2}, "spread_in_decades": 1.1}, {"celsius": 300, "log10_per_second": {"r²SCAN+rVV10": -5.3, "HSE06-D3(BJ)": -5.5, "rev-vdW-DF2": -5.8, "RPBE": -6.9, "ωB97M-V": -6.2}, "spread_in_decades": 0.9}, {"celsius": 400, "log10_per_second": {"r²SCAN+rVV10": -4.0, "HSE06-D3(BJ)": -4.1, "rev-vdW-DF2": -4.4, "RPBE": -5.4, "ωB97M-V": -4.7}, "spread_in_decades": 0.7}]}, {"of": "Backwards from the path's end over the saddle. The molecule can desorb instead, so this doesn't rank gases by how readily they react.", "rates": [{"celsius": 100, "log10_per_second": {"r²SCAN+rVV10": 7.1, "HSE06-D3(BJ)": 4.1, "rev-vdW-DF2": 5.4, "RPBE": null, "ωB97M-V": 5.9}, "spread_in_decades": 3.0}, {"celsius": 200, "log10_per_second": {"r²SCAN+rVV10": 8.2, "HSE06-D3(BJ)": 5.8, "rev-vdW-DF2": 6.9, "RPBE": null, "ωB97M-V": 7.3}, "spread_in_decades": 2.4}, {"celsius": 300, "log10_per_second": {"r²SCAN+rVV10": 9.0, "HSE06-D3(BJ)": 7.0, "rev-vdW-DF2": 7.8, "RPBE": null, "ωB97M-V": 8.2}, "spread_in_decades": 2.0}, {"celsius": 400, "log10_per_second": {"r²SCAN+rVV10": 9.5, "HSE06-D3(BJ)": 7.8, "rev-vdW-DF2": 8.5, "RPBE": null, "ωB97M-V": 8.9}, "spread_in_decades": 1.7}]}]}, "states": {"about": "All of these are r²SCAN+rVV10's, unless a key names another method. An atom's number is its place in the cell, and a bonded neighbour is any atom within about 1.3 times the sum of the covalent radii, which at a saddle can be a mere contact. Energies count from the surface before the step, with any arriving gas far away. An imaginary wavenumber is from DFT's curvature along a direction that the optimiser's model gave, so its size is a lower limit. Stiff vibrations are the harmonic ones above 1300 cm⁻¹, of the atoms around the reacting bonds alone. A slab's gap and edges are those of the whole thin slab at its k-points, surface states and underside included, so they aren't the material's own. Where a molecule has no bound empty level, its LUMO is a state of its box. The dipole is the whole cell's, and is positive where its positive end is on top.", "in_order": [{"state": "the surface before the step", "is": "a minimum", "lengths_Å": {"Hf112–N115": 2.11}, "bonded_neighbours_Å": {"Hf112": "O98 1.99, O104 2.53, N127 2.03, N139 2.04, N115 2.11", "N115": "C116 1.46, C114 1.48, Hf112 2.11"}, "bader_charges_e": {"Hf112": 2.52, "N115": -1.26}, "gap_eV": {"r²SCAN+rVV10": 3.57, "HSE06-D3(BJ)": 4.36}, "band_edges_from_the_vacuum_eV": {"r²SCAN+rVV10": {"highest_filled": -4.76, "lowest_empty": -1.2}, "HSE06-D3(BJ)": {"highest_filled": -5.38, "lowest_empty": -1.02}}, "dipole_e_Å": 0.29}, {"state": "the arriving gas", "is": "a molecule of H₂", "lengths_Å": {"H149–H150": 0.74}, "stiff_vibrations_per_cm": [4432], "bonded_neighbours_Å": {"H149": "H150 0.74", "H150": "H149 0.74"}, "bader_charges_e": {"H149": 0.0, "H150": 0.0}, "homo_lumo_gap_eV": {"r²SCAN+rVV10": 10.91, "HSE06-D3(BJ)": 11.49}}, {"state": "the adsorbed complex", "is": "a minimum off the path, the lowest that was found with the gas whole, which may lie at another site", "energy_eV": -0.08, "lengths_Å": {"H149–H150": 0.75, "H149–H108": 2.52, "H149–Si81": 3.44}, "bonded_neighbours_Å": {"Si81": "O78 1.60, O57 1.61, O85 1.61, O104 1.65", "H108": "O104 0.96", "H149": "H150 0.75", "H150": "H149 0.75"}, "bader_charges_e": {"Si81": 3.35, "H108": 0.63, "H149": 0.0, "H150": 0.0, "sum over the atoms from the gas": 0.0}, "gap_eV": {"r²SCAN+rVV10": 3.65, "HSE06-D3(BJ)": 4.46}, "dipole_e_Å": 0.31}, {"state": "the path's start", "is": "a minimum", "energy_eV": 0.09, "lengths_Å": {"H150–N115": 4.2, "Hf112–H149": 5.23, "H149–H150": 0.74, "Hf112–N115": 2.1}}, {"state": "the saddle", "is": "a saddle", "energy_eV": 0.94, "lengths_Å": {"H150–N115": 1.22, "Hf112–H149": 2.02, "H149–H150": 1.13, "Hf112–N115": 2.41}, "angles_deg": {"H149–H150–N115": 165, "Hf112–N115–H150": 57, "H150–H149–Hf112": 75, "N115–Hf112–H149": 63}, "imaginary_wavenumber_per_cm": 492, "bonded_neighbours_Å": {"Hf112": "N127 2.01, N139 2.02, N115 2.41, O98 2.01, O104 2.56, H149 2.02, H150 2.04", "N115": "H150 1.22, C116 1.48, C114 1.49, Hf112 2.41", "H149": "Hf112 2.02", "H150": "N115 1.22, Hf112 2.04"}, "bader_charges_e": {"Hf112": 2.48, "N115": -1.18, "H149": -0.48, "H150": 0.32}, "gap_eV": {"r²SCAN+rVV10": 3.61, "HSE06-D3(BJ)": 4.4}, "dipole_e_Å": 0.2}, {"state": "the path's end", "is": "a minimum", "energy_eV": 0.45, "lengths_Å": {"H150–N115": 1.02, "Hf112–H149": 1.92, "H149–H150": 1.85, "Hf112–N115": 4.14}, "bonded_neighbours_Å": {"Hf112": "H149 1.92, O98 1.98, O104 2.60, N139 1.99, N127 2.01", "N115": "H150 1.02, C116 1.47, C114 1.47", "H149": "Hf112 1.92", "H150": "N115 1.02"}, "bader_charges_e": {"Hf112": 2.43, "N115": -1.07, "H149": -0.6, "H150": 0.39}, "gap_eV": {"r²SCAN+rVV10": 3.91, "HSE06-D3(BJ)": 4.66}, "dipole_e_Å": 0.46}, {"state": "the surface after the step", "is": "a minimum", "lengths_Å": {"Hf112–H149": 1.89}, "stiff_vibrations_per_cm": [1569, 3736], "bonded_neighbours_Å": {"Hf112": "H149 1.89, O98 1.97, O104 2.50, N127 2.01, N139 2.02", "H149": "Hf112 1.89"}, "bader_charges_e": {"Hf112": 2.44, "H149": -0.59}, "gap_eV": {"r²SCAN+rVV10": 3.79, "HSE06-D3(BJ)": 4.59}, "band_edges_from_the_vacuum_eV": {"r²SCAN+rVV10": {"highest_filled": -5.09, "lowest_empty": -1.3}, "HSE06-D3(BJ)": {"highest_filled": -5.7, "lowest_empty": -1.11}}, "dipole_e_Å": 0.17}, {"state": "the leaving gas", "is": "a molecule of C₃H₉N", "lengths_Å": {"H150–N115": 1.01}, "bonded_neighbours_Å": {"N115": "H150 1.01, C116 1.45, C114 1.45", "H150": "N115 1.01"}, "bader_charges_e": {"N115": -1.03, "H150": 0.33}, "homo_lumo_gap_eV": {"r²SCAN+rVV10": 5.15, "HSE06-D3(BJ)": 5.6}}]}, "structures": {"about": "Positions in Å of the reacting groups and the atoms that hold them, with the vacuum along +z. The slab is periodic in its plane, so two bonded atoms may be printed a cell apart. The minima and saddles are r²SCAN+rVV10's.", "the path's start": "O98 1.56 11.30 13.78; O104 4.61 11.67 14.20; Hf112 2.42 11.78 15.50; C113 1.77 15.34 17.41; C114 2.75 14.19 17.27; N115 2.98 13.77 15.87; C116 4.06 14.57 15.29; H117 0.78 15.04 17.07; H118 2.08 16.20 16.81; H119 1.70 15.67 18.45; H120 3.72 14.46 17.72; H121 2.38 13.34 17.86; H122 3.92 15.64 15.50; H123 4.09 14.47 14.21; H124 5.05 14.29 15.69; N127 0.73 11.72 16.61; N139 3.47 10.35 16.47; H149 6.32 13.18 18.68; H150 6.51 13.67 18.15", "the saddle": "O98 1.55 11.32 13.83; O104 4.60 11.64 14.19; Hf112 2.47 11.49 15.61; C113 1.37 15.58 17.12; C114 2.34 14.43 17.27; N115 2.84 13.85 16.00; C116 3.88 14.72 15.40; H117 0.44 15.26 16.65; H118 1.78 16.40 16.53; H119 1.13 15.98 18.11; H120 3.21 14.76 17.87; H121 1.87 13.62 17.83; H122 3.54 15.76 15.38; H123 4.08 14.43 14.38; H124 4.81 14.67 15.98; N127 0.85 11.44 16.80; N139 3.22 9.66 16.03; H149 3.96 12.01 16.88; H150 3.54 12.99 16.50", "the path's end": "O98 1.58 11.21 13.84; O104 4.74 11.66 14.23; Hf112 2.57 11.12 15.55; C113 1.82 17.43 16.57; C114 2.29 16.09 17.12; N115 2.82 15.22 16.06; C116 4.11 15.66 15.53; H117 1.07 17.29 15.79; H118 2.64 18.01 16.16; H119 1.37 18.02 17.37; H120 3.04 16.25 17.90; H121 1.45 15.56 17.57; H122 4.01 16.63 15.04; H123 4.45 14.96 14.77; H124 4.88 15.74 16.31; N127 1.01 11.34 16.80; N139 3.18 9.31 16.12; H149 3.63 12.56 16.24; H150 2.96 14.27 16.43"}, "run_times": ["search for the lowest product with the learned potential PET-MAD and D3(BJ), 2 runs (150 to 161 atoms): 687 to 1,077 s each on 16 vCPUs (AMD EPYC).", "first guesses at the step's saddles with the learned potential PET-MAD and D3(BJ), 2 runs (150 to 161 atoms): 771 to 890 s each on 16 vCPUs (AMD EPYC).", "relaxations with a learned potential, and not DFT, 3 runs (137 to 150 atoms): 25 to 71 s each on one shared H100.", "checks of the proposed structures with the learned potential PET-MAD and D3(BJ), 3 runs (150 to 161 atoms): 67 to 554 s each on 8 vCPUs (AMD EPYC, Intel Xeon).", "r²SCAN+rVV10 relaxation in our DFT code, with the learned potential PET-MAD choosing the steps, 17 runs (112 to 150 atoms): 32 to 291 s each on 16 vCPUs (AMD EPYC, Intel Xeon).", "r²SCAN+rVV10 single point in our DFT code, with a search for lower electronic states, 20 runs (112 to 150 atoms): 43 to 225 s each on 16 vCPUs (AMD EPYC, Intel Xeon).", "r²SCAN+rVV10 relaxation of a molecule in our DFT code, with the learned potential PET-MAD choosing the steps (49 atoms): 60 s on 16 vCPUs (AMD EPYC).", "r²SCAN+rVV10 single point of a molecule in our DFT code, with a search for lower electronic states (49 atoms): 68 s on 16 vCPUs (AMD EPYC).", "search for the step's paths with the learned potential PET-MAD and D3(BJ) (150 atoms): 4,049 s on 16 vCPUs (AMD EPYC).", "searches for saddles and their ends with a learned potential, and not DFT, 3 runs (150 atoms): 13 to 98 s each on one shared H100.", "turning groups about their bonds, with no energies: 4 s on 4 vCPUs (AMD EPYC).", "r²SCAN+rVV10 relaxation of a molecule in our DFT code, with the learned potential PET-MAD choosing the steps, 3 runs (2 to 13 atoms): 12 to 46 s each on 8 vCPUs (AMD EPYC, Intel Xeon).", "r²SCAN+rVV10 single point of a molecule in our DFT code, with a search for lower electronic states, 3 runs (2 to 13 atoms): 14 to 49 s each on 8 vCPUs (AMD EPYC, Intel Xeon).", "r²SCAN+rVV10 search for saddles and their ends in our DFT code, with the learned potential PET-MAD choosing the steps (150 atoms): 2,944 s on 16 vCPUs (AMD EPYC).", "rev-vdW-DF2 single point in our DFT code, with a search for lower electronic states, 2 runs (137 to 148 atoms): 75 to 81 s each on 16 vCPUs (AMD EPYC, Intel Xeon).", "RPBE single point in our DFT code, with a search for lower electronic states, 2 runs (137 to 148 atoms): 64 to 68 s each on 16 vCPUs (AMD EPYC, Intel Xeon).", "HSE06-D3(BJ) single point in our DFT code, with a search for lower electronic states, 2 runs (137 to 148 atoms): 13 to 20 s each on one H200.", "ωB97M-V single point in our DFT code, with a search for lower electronic states, 2 runs (137 to 148 atoms): 27 to 35 s each on one H200.", "rev-vdW-DF2 single point of a molecule in our DFT code, with a search for lower electronic states, 2 runs (2 to 13 atoms): 13 to 26 s each on 8 vCPUs (AMD EPYC).", "RPBE single point of a molecule in our DFT code, with a search for lower electronic states, 2 runs (2 to 13 atoms): 9 to 13 s each on 8 vCPUs (AMD EPYC).", "HSE06-D3(BJ) single point of a molecule in our DFT code, with a search for lower electronic states, 2 runs (2 to 13 atoms): 14 to 52 s each on 8 vCPUs (AMD EPYC, Intel Xeon).", "ωB97M-V single point of a molecule in our DFT code, with a search for lower electronic states, 2 runs (2 to 13 atoms): 34 to 76 s each on 8 vCPUs (AMD EPYC).", "rev-vdW-DF2 single points on 4 structures in our DFT code, with a search for lower electronic states (150 atoms): 365 s on 16 vCPUs (AMD EPYC).", "RPBE single points on 4 structures in our DFT code, with a search for lower electronic states (150 atoms): 280 s on 16 vCPUs (AMD EPYC).", "HSE06-D3(BJ) single points on 4 structures in our DFT code, with a search for lower electronic states (150 atoms): 59 s on one H200.", "ωB97M-V single points on 4 structures in our DFT code, with a search for lower electronic states (150 atoms): 115 s on one H200.", "r²SCAN+rVV10 force constants by finite differences in our DFT code, 5 runs (137 to 150 atoms): 566 to 1,881 s each on 16 vCPUs (AMD EPYC, Intel Xeon).", "r²SCAN+rVV10 force constants by finite differences in our DFT code, 2 runs (2 to 13 atoms): 28 to 843 s each on 8 vCPUs (AMD EPYC, Intel Xeon)."]}